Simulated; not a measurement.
{"formula": "Hf5TaRh4", "space_group": "P4/mmm", "property": "orbital make-up of the electronic states", "method": {"name": "r²SCAN, with Löwdin's projections of the states", "program": "our DFT code", "known_error": "In our tests on 61 crystals, our DFT code and VASP agreed within 0.05 eV on a centre and 1 point on a share nine times in ten, but another choice of orbitals often changes a share by 10 to 60% of itself, and typically moves a centre by 0.1 eV, or by 0.3 for an early metal's d and 0.7 for a metal's p."}, "notes": ["Our DFT code projects the states on free atoms' orbitals, made orthogonal by Löwdin's method, and our own script averages over energy, so counts and shares are approximate.", "A shell's centre is the mean energy of the middle 80% of its filled states, over all its element's atoms, and its marks are the means around their 10% and 90% points. Its count includes its share of the bonds, so a formally empty shell has one too.", "Energies are from the Fermi level, and states are counted down to −12 eV, or −17 for Hf 5d and Ta 5d. A shell may have gaps between its marks, so its centre is a mean and needn't be a level. Weight in a distant band can pull a mark far out, and the centre too.", "Densities of states are of both spins, and are converged to about 5%, except beside narrow peaks and in dips. Those at the Fermi level are averaged over about 0.1 eV, so beside a steep edge they take in its tail.", "The rest of the states lies in shells that aren't named, such as most elements' outer s, or in no orbital, as between the atoms. Most metals' empty p shells aren't projected on, so their neighbours' counts and shares take in part of that weight.", "These states are calculated without spin–orbit coupling, which would split Hf 5d and Ta 5d."], "values": {"filled_shells": {"Hf 5d": {"electrons_per_atom": 2.9, "centre_eV": -2.9, "lower_mark_eV": -5.0, "upper_mark_eV": -0.5}, "Ta 5d": {"electrons_per_atom": 4.0, "centre_eV": -1.7, "lower_mark_eV": -3.7, "upper_mark_eV": -0.5}, "Rh 4d": {"electrons_per_atom": 8.3, "centre_eV": -3.41, "lower_mark_eV": -4.8, "upper_mark_eV": -1.8}}, "states_at_the_fermi_level_per_eV_per_atom": 0.66, "mean_states_per_eV_per_atom_in_ranges_from_the_fermi_level": {"−1.5 to 0 eV": 0.62, "−0.3 to 0 eV": 0.62, "0 to 0.3 eV": 0.83, "0 to 1.5 eV": 1.03}, "shares_at_the_fermi_level_percent": {"Hf 5d": 44, "Rh 4d": 27, "Ta 5d": 14, "the rest": 15}, "states_at_the_fermi_level_per_eV_per_atom_of_its_element": {"Hf 5d": 0.58, "Ta 5d": 0.95, "Rh 4d": 0.45}}, "structure": {"cell": {"a": 3.295, "c": 16.325}, "sites": [["Hf", "1a", 0, 0, 0], ["Hf", "2g", 0, 0, 0.1942], ["Hf", "2g", 0, 0, 0.3901], ["Ta", "1d", 0.5, 0.5, 0.5], ["Rh", "2h", 0.5, 0.5, 0.0962], ["Rh", "2h", 0.5, 0.5, 0.2866]], "relaxed_in": "r²SCAN", "starting_structure": "a calculated one from the Alexandria database"}, "ground_state": {"method": "r²SCAN", "program": "our DFT code", "energy_above_hull_meV_per_atom": 46, "magnetic_order": "none"}, "notes_on_the_results": {"notes": ["Within 1.5 eV of the Fermi level the density of states, per eV and atom and averaged over about 0.1 eV, is highest (1.22) at +1.45 eV. Within 1.5 eV of the Fermi level it is lowest (0.49) at −1.20 eV."]}, "run_times": {"this_property": ["Our DFT code, r²SCAN single point with density of states (10 atoms, 363 k-points, 1,600-point k-mesh for the density of states): 25 s on 16 vCPUs (AMD EPYC)."]}}